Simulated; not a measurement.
{"material": "amorphous Hf₅₈Nb₂₀Y₁₂La₁₀ oxide", "nominal_atomic_percent": {"Hf": 19.4, "La": 3.34, "Nb": 6.69, "O": 66.56, "Y": 4.01}, "how_its_cells_were_made": "The learned potential PET-MAD-S 1.6 cooled 6 melts of about 100 atoms (starting temperature 4100 to 4500 K) at 91 to 98 K/ps, with its pressure corrected to DFT's, to 45% of their starting temperature, and then to 300 K in a few ps. VASP, in r²SCAN+rVV10 without spin, then relaxed each glass's atoms and volume at 0 K. Springs kept the hot anions from pairing. So fast a quench leaves more disorder than a real glass has, and the composition may really crystallise or unmix.", "cell": "Number 6 of 6. One cell's values scatter about the glass's.", "atoms_in_the_cell": {"Hf": 20, "La": 3, "Nb": 7, "O": 68, "Y": 4}, "structure": {"method": "A learned potential's quench, last relaxed in r²SCAN+rVV10 by our DFT code.", "cubic_cell_side_angstrom": 11.019, "positions_angstrom": {"Hf": [[4.49, 1.79, 3.33], [2.6, 1.02, 0.43], [6.22, 4.61, 3.67], [9.8, 0.75, 9.87], [7.27, 0.25, 7.73], [2.73, 4.38, 6.52], [8.55, 3.59, 1.56], [5.42, 7.75, 3.01], [2.36, 10.46, 3.36], [10.29, 3.08, 7.6], [1.56, 3.63, 9.9], [1.81, 9.48, 9.57], [0.65, 2.21, 2.73], [9.25, 8.73, 7.33], [4.04, 9.68, 6.12], [8.42, 6.81, 2.33], [3.76, 6.59, 8.81], [0.8, 10.92, 6.14], [5.96, 3.14, 6.64], [3.92, 1.08, 8.32]], "La": [[7.45, 10.49, 4.35], [5.12, 4.81, 0.38], [7.89, 6.19, 9.25]], "Nb": [[7.28, 2.84, 9.59], [8.95, 5.63, 5.42], [2.52, 4.94, 3.42], [2.94, 8.2, 1.2], [0.2, 6.45, 8.31], [10.52, 9.8, 1.81], [7.61, 9.26, 10.63]], "O": [[7.12, 4.09, 8.14], [9.31, 10.16, 0.19], [9.99, 7.93, 1.7], [8.52, 2.06, 0.13], [3.94, 0.2, 4.52], [4.57, 7.29, 1.15], [3.41, 10.82, 9.85], [1.28, 3.62, 7.75], [3.18, 4.99, 10.03], [2.19, 5.98, 4.98], [7.57, 4.39, 10.74], [0.64, 5.56, 10.03], [3.23, 8.03, 10.14], [5.56, 6.23, 9.46], [2.53, 3.47, 4.66], [10.54, 6.72, 6.47], [2.17, 6.59, 2.14], [8.66, 1.91, 8.39], [7.34, 8.31, 3.19], [6.13, 0.71, 3.03], [1.11, 8.44, 0.27], [2.95, 2.22, 9.72], [9.47, 5.33, 1.24], [2.54, 10.98, 7.29], [7.33, 8.65, 8.88], [5.94, 1.87, 8.29], [9.73, 6.82, 4.09], [0.89, 0.69, 4.33], [8.04, 6.97, 6.66], [0.88, 9.05, 3.01], [4.49, 5.22, 7.03], [9.75, 2.45, 2.61], [9.87, 4.1, 5.78], [6.27, 9.74, 0.76], [7.31, 0.27, 9.84], [3.9, 2.69, 6.99], [5.45, 8.79, 4.97], [9.36, 10.45, 8.37], [8.27, 4.96, 3.53], [5.33, 3.08, 4.68], [0.92, 4.34, 2.69], [6.99, 4.86, 5.62], [0.58, 0.4, 1.61], [2.58, 1.4, 2.68], [0.99, 8.44, 8.13], [2.17, 9.4, 5.25], [3.62, 8.72, 3.02], [5.73, 2.64, 10.55], [9.83, 7.6, 9.01], [5.22, 10.71, 7.39], [4.38, 1.55, 1.23], [1.4, 2.74, 0.73], [7.13, 1.5, 6.1], [0.69, 0.04, 10.03], [10.79, 2.59, 9.55], [6.48, 6.04, 2.13], [10.8, 1.38, 6.8], [10.5, 9.41, 5.89], [9.37, 10.41, 3.0], [7.73, 9.74, 6.48], [2.03, 6.06, 7.69], [7.89, 7.55, 0.33], [2.84, 10.15, 1.27], [9.85, 5.04, 8.26], [4.17, 8.01, 7.28], [6.67, 3.24, 2.15], [5.05, 6.23, 4.26], [4.12, 4.25, 2.61]], "Y": [[0.71, 7.74, 4.87], [0.31, 6.36, 0.97], [5.79, 6.89, 6.25], [6.39, 0.94, 0.87]]}}, "density": {"method": "The volume that VASP's r²SCAN+rVV10 gave after the learned potential's quench.", "known_error": "It was 4% from the measured density (root mean square) in 45 oxide glasses and dense films.", "g_per_cm3": 7.55}, "thermal_conductivity": {"method": "Calculated by the harmonic theory of Allen and Feldman, in r²SCAN+rVV10 without spin, by our plane-wave PAW DFT code. That relaxed the cell's atoms again at its volume, to 0.003 eV/Å, and found its force constants by perturbation theory, at 500 eV and Γ. They were interpolated to 4×4×4 wavevectors, with the long-ranged forces of the Born charges. A mode's diffusivity sums its couplings to the others by the heat flux, and we gave that sum's delta function a Gaussian's standard deviation of 1.1 meV, which is four spacings of the lower half of the modes. The modes have Bose–Einstein statistics, and the structure is frozen at every temperature. Anharmonicity, the long free paths of sound waves, any electrons' heat and a film's interfaces are left out.", "known_error": "It usually reads low, and it failed its check on films. For about 55 bulk oxide glasses at room temperature, it gave a median 0.8 of the measured value, and 0.65 to 1.1 for eight in ten. About a quarter of those were measured as diffusivities, which we multiplied by our own heat capacities. For 19 oxide and nitride films the median was 0.8 too, but that range was 0.5 to 1.6, and it predicted the changes between one laboratory's films no better than assuming none. In–Zn and In–Ga–Zn oxides read 0.45 to 0.75, and no oxide of Hf or Zr could be checked. Other temperatures are nearly unchecked, and the cold values can be much lower still, as Si₃N₄'s was at 100 K.", "cautions": ["Some of these results are doubtful; see the notes after them."], "at_300_k_w_per_m_k": 0.79, "along_x_y_and_z_at_300_k_w_per_m_k": [0.782, 0.801, 0.786], "by_temperature_w_per_m_k": {"100 K": 0.402, "150 K": 0.547, "200 K": 0.655, "250 K": 0.733, "300 K": 0.79, "400 K": 0.861, "500 K": 0.9, "600 K": 0.924}, "notes_on_the_results": {"cautions": ["In this cell, some interpolated modes away from Γ are imaginary, and are left out."]}}, "dielectric_response": {"method": "Perturbation theory in r²SCAN+rVV10 by our DFT code, on a shifted 2×2×2 mesh, with the ions' part from the harmonic modes at Γ. One soft mode can dominate that part in a cell.", "known_error": "These weren't themselves checked against measurements. In 356 oxide cells both constants were a median 2% above those of a method in VASP, whose static constant erred by about 25% against measured oxides. That one was 1.6 to 1.8 times too high for five of nine films with much La or Zr, and only 0.4 to 0.6 of the four highest measured constants, those of Nb₂O₅, SrTa₂O₆, LaLuO₃ and a bismuth borate.", "electronic_dielectric_constant": 4.37, "static_dielectric_constant": 21.7, "mean_born_charges_e": {"Hf": 5.03, "La": 4.43, "Nb": 5.54, "O": -2.48, "Y": 3.92}}, "run_times": ["r²SCAN+rVV10 relaxation, perturbation theory with a field and Allen–Feldman sums in our DFT code (102 atoms): 788 s on 16 vCPUs (AMD EPYC)."]}